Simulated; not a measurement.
{"formula": "NaMnScF6", "space_group": "P4_2nm", "property": "relaxed structure and formation energy", "method": {"name": "r²SCAN+U (U = 1.7 eV on Mn)", "program": "dft", "known_error": "On oxides and halides with a U in our tests, it missed measured formation enthalpies by 0.03 eV per atom and volumes by 1% on average. Its competing phases and elements may have used any of our builds. Put on one zero, their energies agreed within 0.13 meV per atom in nine of ten, but about one magnetic run in fifty ended in another state."}, "notes": ["A learned potential took the relaxation's first steps, and DFT finished it. No distortion of lower symmetry was looked for, except any that an order of spins or orbitals brings, so the crystal may be unstable against one.", "The hull is built from a list of measured and predicted phases of these elements, in the same method. Most of those were relaxed by a learned potential and then loosely by DFT, which in a few left the potential's cell as it was.", "The energies of the metals with a U, and of O₂, F₂ and Cl₂, each have a shift that is fitted to measured formation enthalpies.", "In our tests on fluorides of Cr and Co, the method favoured the metal's higher valence by about 0.2 eV per metal atom, which bears on the energy above the hull.", "A label such as F1 counts that element's sites, in the structure's order.", "The formation energy is relative to bcc Na, Mn's fitted energy, hcp Sc (ferromagnetic in r²SCAN, unlike the real metal; the moments lower that metal by about 40 meV per Sc atom) and F₂'s fitted energy.", "Our list of phases has no other structure of this formula, so none was compared.", "In our tests on five chlorides and bromides, the gap in r²SCAN with a U was up to 1.5 eV too narrow. We have tested no fluoride, whose gap may be several eV too narrow.", "r²SCAN+U can choose the wrong magnetic order, or give one to a crystal that really has none."], "caution": "Some of these results are doubtful; see the notes after them.", "values": {"formation_energy_eV_per_atom": -3.566, "energy_above_hull_meV_per_atom": 4, "band_gap_eV": 4.66, "gap_is_direct": false, "least_direct_gap_eV": 4.8, "density_g_per_cm3": 3.26, "volume_Å3_per_atom": 13.42, "magnetic_order": "ferromagnetic", "kind_of_order_is_decided_in_this_method": false, "net_moment_μB_per_formula_unit": 5.0, "dimensions_of_bonding": 3, "is_polar": true, "nearest_neighbours_Å": {"Sc–F": 2.02, "Mn–F": 2.11, "Na–F": 2.22}, "neighbours": {"Na": "6 F (2 at 2.22, 2 at 2.28 and 2 at 2.30 Å) [NaF₆ octahedron, angles 75 to 102°]", "Mn": "6 F (2 at 2.11, 2 at 2.13 and 2 at 2.15 Å) [MnF₆ octahedron, angles 73 to 100°]", "Sc": "6 F (4 at 2.02 and 2 at 2.03 Å) [ScF₆ octahedron, angles 78 to 98°]", "F1": "1 Sc at 2.03 Å, 1 Mn at 2.15 Å and 1 Na at 2.22 Å", "F2": "1 Sc at 2.02 Å, 1 Mn at 2.11 Å and 1 Na at 2.30 Å", "F3": "1 Sc at 2.02 Å, 1 Mn at 2.13 Å and 1 Na at 2.28 Å"}, "shortest_distances_of_other_pairs_Å": {"Na–Mn": 3.27, "Na–Sc": 3.3, "Mn–Sc": 3.31}, "lowest_mixture_of_other_formulas": [{"formula": "NaScF4", "space_group": "P3_1", "share_of_atoms": 0.667, "formation_energy_eV_per_atom": -3.88}, {"formula": "MnF2", "space_group": "P4_2/mnm", "share_of_atoms": 0.333, "formation_energy_eV_per_atom": -2.953, "structure_is_from": "the Materials Project"}], "energy_above_that_mixture_meV_per_atom": 4}, "structure": {"cell": {"a": 4.945, "c": 9.881}, "sites": [["Na", "2a", 0, 0, 0], ["Mn", "2a", 0, 0, 0.331], ["Sc", "2a", 0, 0, 0.6663], ["F", "4c", 0.1825, 0.1825, 0.5064], ["F", "4c", 0.1992, 0.1992, 0.8148], ["F", "4c", 0.2109, 0.2109, 0.1759]], "relaxed_in": "r²SCAN+U (U = 1.7 eV on Mn)", "before_relaxation": {"source": "a calculated one from the Alexandria database", "space_group": "P4_2nm", "cell": {"a": 5.019, "c": 10.016}, "sites": [["Na", "2a", 0, 0, 0], ["Mn", "2a", 0, 0, 0.3304], ["Sc", "2a", 0, 0, 0.6661], ["F", "4c", 0.181, 0.181, 0.5066], ["F", "4c", 0.1998, 0.1998, 0.8134], ["F", "4c", 0.2125, 0.2125, 0.1768]]}}, "notes_on_the_results": {"notes": ["Another state ties with parallel spins, which are shown by convention.", "The lowest orders that were compared lie within 1 meV per magnetic atom of each other, so in this method the crystal would order only below about 10 K, if at all, unless other pairs of spins couple more strongly.", "Through its 6 F, Na shares edges with 1 Mn and 1 Sc, and corners with 4 Mn and 4 Sc. Through its 6 F, Mn shares edges with 1 Na and 1 Sc, and corners with 4 Na and 4 Sc. Through its 6 F, Sc shares edges with 1 Na and 1 Mn, and corners with 4 Na and 4 Mn.", "The magnetic order is undecided, since the lowest states are too close to rank with confidence.", "The gap depends on the order: in r²SCAN+U and on the same k-points, another state, with opposed spins and no net moment, has a gap that is 0.15 eV wider.", "Occupations of the d shells' natural orbitals, out of 1 for each spin, with U = 1.7 eV on Mn: Mn, majority 1.00 × 3, 0.99 × 2 and minority 0.07, 0.06, 0.02 × 3.", "The band gap is indirect, from R to Γ. Both edges of the gap belong to the majority spin. The least direct gap within one spin lies at Γ."]}, "run_times": {"relaxation_and_ground_state": ["The learned potential PET-OMat, first guess at the structure, which DFT may not use (18 atoms): 6 s on 4 vCPUs (AMD EPYC).", "r²SCAN+U single point, 6 runs (spin-polarised): from 16 s (18 atoms, 75 k-points, light settings) to 37 s (36 atoms, 32 k-points, light settings) on 4 vCPUs (Intel Xeon), summing to 2.5 min.", "r²SCAN+U single point, 6 runs (spin-polarised): from 11 s (36 atoms, 32 k-points, light settings) to 51 s (36 atoms, 96 k-points) on 16 vCPUs (Intel Xeon), summing to 2.1 min.", "r²SCAN+U relaxation (18 atoms, 75 k-points, spin-polarised, 6 steps): 14 s on 16 vCPUs (Intel Xeon).", "r²SCAN+U single point with band energies, 2 runs (18 atoms, 192 k-points, spin-polarised): 10 s (bands at 15 k-points) and 28 s (bands at 46 k-points) on 16 vCPUs (Intel Xeon).", "Together these used 58 vCPU-minutes."]}}